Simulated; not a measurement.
{"formula": "YCo2GeN", "space_group": "Cmcm", "property": "electric field gradients and quadrupole couplings", "method": {"name": "r²SCAN", "program": "dft", "known_error": "In our tests on 74 crystals, none a known magnet or with a U, 83 quadrupole couplings lay typically 10% from the measured ones, but small ones can be far off, and in four salts with nearly degenerate d orbitals Fe's Mössbauer splittings were mostly 1.6 to 3 times too large."}, "notes": ["The gradients are for atoms at rest. Vzz is the tensor's principal value of largest size. A coupling is the size of eQVzz/h, for the isotope's tabulated quadrupole moment Q (Stone, IAEA, INDC(NDS)-0833, 2021).", "The remaining notes are on the crystal's structure and ground state.", "r²SCAN can give a metal moments that are too large, or that the real one lacks, and can choose the wrong order.", "r²SCAN puts the magnetic metals Cr, Fe and Co too low in energy beside many of their compounds, so this crystal's energy above the hull may be too high."], "caution": "Some of these results are doubtful; see the notes after them.", "structure": {"cell": {"a": 3.544, "b": 10.973, "c": 6.841}, "sites": [["Y", "4c", 0, 0.4599, 0.25], ["Co", "8f", 0, 0.162, 0.0522], ["Ge", "4c", 0, 0.7332, 0.25], ["N", "4a", 0, 0, 0]], "relaxed_in": "r²SCAN", "starting_structure": "a calculated one from the Alexandria database"}, "values": {"sites": {"Y": {"Vzz_1e21_V_per_m2": 4.18, "asymmetry": 0.48}, "Co": {"Vzz_1e21_V_per_m2": 2.42, "asymmetry": 0.62, "Vzz_axis": "towards a neighbouring N", "isotope": "59Co", "quadrupole_coupling_size_MHz": 24.6, "highest_NQR_line_MHz": 5.06}, "Ge": {"Vzz_1e21_V_per_m2": -3.12, "asymmetry": 0.96, "isotope": "73Ge", "quadrupole_coupling_size_MHz": 14.8, "highest_NQR_line_MHz": 2.27}, "N": {"Vzz_1e21_V_per_m2": 0.47, "asymmetry": 0.85, "isotope": "14N", "quadrupole_coupling_size_MHz": 0.232, "highest_NQR_line_MHz": 0.224}}}, "ground_state": {"method": "r²SCAN", "program": "dft", "energy_above_hull_meV_per_atom": 121, "magnetic_order": "antiferromagnetic", "kind_of_order_is_decided_in_this_method": false}, "notes_on_the_results": {"notes": ["By Löwdin's projections, Co's d orbitals hold 7.84 electrons, and dxy + dx²−y² − (dxz + dyz)/2 − dz² is +0.36, with z along the axis of Vzz. These counts move charge from anions to cations, so they compare only between sites with like neighbours, and to about 0.03 electron. A positive imbalance makes Vzz more positive, but uneven p orbitals, which aren't counted, often outweigh it.", "At Y, Ge and N, a coarser mesh of k-points may change the gradient by up to a quarter, or by 0.04 × 10²¹ V/m² where it is small.", "The gradients are those of the magnetic state, whose order, uneven filling of the orbitals or slight distortion can give a site a gradient or an asymmetry that the structure's symmetry forbids. Where it makes a site's atoms differ, the largest is given. Vzz runs from +2.08 to +2.42 at Co and from −3.12 to +2.93 at Ge. An NQR line leaves out the hyperfine field of that order, which would split it.", "Where the asymmetry is near 1, Vzz's sign and axis say little.", "The remaining notes are on the crystal's structure and ground state.", "The magnetic order is undecided, since the lowest states are too close to rank with confidence."]}, "run_times": {"this_property": ["r²SCAN single point with electric field gradients, 2 runs (20 atoms, spin-polarised): 4.3 min (384 k-points) and 8.7 min (720 k-points) on 16 vCPUs (Intel Xeon).", "r²SCAN single point (20 atoms, 384 k-points, spin-polarised): 3.9 min on 16 vCPUs (Intel Xeon).", "Together these used 4.5 vCPU-hours."]}}